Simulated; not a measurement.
{"formula": "Ba3LaNp2O9", "space_group": "Cm", "property": "refractive index and optical absorption", "method": {"name": "r²SCAN by independent particles, moved to HSE06's gap, without excitons, local fields, phonons or spin–orbit coupling", "program": "dft", "known_error": "We have no test on magnets, and in our tests on 54 other crystals with direct gaps over 1.2 eV, it missed the refractive index measured below the gap by 3% on average."}, "notes": ["Spin–orbit coupling, which is left out, splits a partly filled f shell, and may change the gap and this spectrum markedly.", "The onsets share the error of HSE06's gap. We have no test on such magnets, and in our tests on four magnetic dioxides of actinides HSE06 missed the measured gap by 0.3 eV on average.", "The remaining notes are on the crystal's structure and ground state.", "A partly filled 5f shell has several states in r²SCAN, and a calculation can end in one that is up to 0.1 eV per atom above the lowest, with another gap and another ranking of the magnetic orders. An order of the 5f electrons can distort a crystal far more here than it really does: in our tests it strained a cubic one by 3.5%.", "The ground state's moments on neptunium are the spins alone, without the orbital moments that spin–orbit coupling brings. The real moments on neptunium, and their order, may be quite different, or they may vanish.", "r²SCAN puts the filled 5f levels of neptunium too high and the empty ones too low, so the real gap may be much wider than r²SCAN's, as it was by 1.5 to 2 eV in our tests of three dioxides.", "With spin–orbit coupling a gap in r²SCAN is usually too narrow, so it needn't be nearer the real one than the gap without.", "r²SCAN can choose the wrong magnetic order, or give one to a crystal that really has none."], "caution": "Some of these results are doubtful; see the notes after them.", "structure": {"cell": {"a": 10.878, "b": 6.265, "c": 7.729, "beta": 90.58}, "sites": [["Ba", "2a", 0, 0, 0], ["Ba", "2a", 0.3178, 0, 0.3403], ["Ba", "2a", 0.6528, 0, 0.6741], ["La", "2a", 0.9995, 0, 0.504], ["Np", "2a", 0.3314, 0, 0.8479], ["Np", "2a", 0.6642, 0, 0.1692], ["O", "2a", 0.204, 0, 0.6546], ["O", "2a", 0.4625, 0, 0.0512], ["O", "2a", 0.8517, 0, 0.2822], ["O", "4b", 0.1149, 0.2571, 0.3561], ["O", "4b", 0.2186, 0.2446, 0.9774], ["O", "4b", 0.4418, 0.2377, 0.7153]], "relaxed_in": "r²SCAN", "starting_structure": "a calculated one from the Alexandria database"}, "values": {"refractive_index_at_long_wavelengths": 2.01, "electronic_permittivity": 4.05, "refractive_index_at_589_nm": 2.08, "refractive_index_at_589_nm_by_polarisation": {"along b": 2.05, "at 41° from a": 2.05, "at 41° from c": 2.13}, "birefringence_at_long_wavelengths": 0.046, "birefringence_at_589_nm": 0.081, "abbe_number": 14, "onset_of_direct_absorption_at_1_per_μm_eV": 2.79, "onset_above_band_gap_eV": 0.03, "onset_of_direct_absorption_at_10_per_μm_eV": 2.9, "direct_absorption_at_589_nm_per_μm": 0, "efficiency_of_an_ideal_solar_cell_0.5_μm_thick_by_direct_absorption_percent": 5.5}, "ground_state": {"method": "r²SCAN", "program": "dft", "energy_above_hull_meV_per_atom": 34, "magnetic_order": "antiferromagnetic"}, "notes_on_the_results": {"notes": ["Every transition is moved up by 1.82 eV, which makes the least direct gap 2.77 eV, as in HSE06. That is also its band gap, to within 0.02 eV.", "The transition across r²SCAN's least direct gap is forbidden or nearly so: its Kane energy 2|p|²/m is under 0.01 eV. No transition at that point up to 3.0 eV higher has a mean Kane energy of 1 eV.", "Some polarisation reaches 1 per μm at 2.78 eV, and each has done so by 2.87 eV. But they don't all reach it at once until 3.15 eV.", "Up to 10 eV, the mean ε₂, smoothed by 0.1 eV, has peaks of 0.88 at 2.9 eV, 0.83 at 3.3 eV and 5.8 at 8.5 eV.", "Sunlight (AM1.5G) offers 3.5 mA/cm² above the band gap of 2.76 eV, of which a film 500 nm thick on a mirror, with no reflection at its front, absorbs 2.4. With only the radiative loss of a perfect absorber with that gap, a film's efficiency would be 5.5%. That is as uncertain as the absorption near the edge.", "The shift exceeds the gap that it corrects, so the strength of the absorption near the edge is uncertain. Where that absorption is strong, the index is uncertain too, even at long wavelengths. In a magnet one shift for all transitions is crude, and those within an ion's own shell, which colour many such crystals, are missing. With Np, spin–orbit coupling could lower the edge by anything from almost nothing to about 1.2 eV, and no value from this spectrum is corrected for that. If p, d or f levels of Np form a band edge, spin–orbit coupling mixes them, which can brighten a weak or forbidden transition, though not one that parity forbids, and can shrink the spread between polarisations. r²SCAN misplaces the f levels of La and Np, so the transitions from or to them are unreliable.", "The remaining notes are on the crystal's structure and ground state.", "The crystal's relaxation began in space group P-3m1 with 15 atoms in the primitive cell, and didn't keep that symmetry."]}, "run_times": {"this_property": ["HSE06 single point with band energies, 2 runs (30 atoms, 24 k-points, bands at 3 k-points, spin-polarised): 17 to 24 min each on 32 vCPUs.", "PBEsol+U single point, 2 runs (30 atoms, 9 k-points, spin-polarised): 2.7 to 7.9 min each on 4 vCPUs (Intel Xeon).", "PBEsol+U search for the lowest filling of the orbitals (30 atoms, 9 k-points, spin-polarised, light settings): 15 min on 4 vCPUs (Intel Xeon).", "r²SCAN single point with independent-particle optics, 2 runs (30 atoms, 72 k-points, spin-polarised): 3.9 min (1 k-point for the optics, 143 empty bands) and 2.1 h (207 empty bands, k·p interpolation between the k-points) on 16 vCPUs.", "Together these used 58 vCPU-hours."]}}